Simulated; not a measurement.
{"formula": "TaPt3", "space_group": "P2_1/m", "property": "relaxed structure and ground state", "method": {"name": "PBE", "program": "VASP 6.6.1", "in_general": "The crystal is relaxed with density functional theory in VASP, a plane-wave PAW code, using PBE, a GGA functional, with spin. DFT starts from a learned potential's guess (PET-MAD or PET-OMat) where that lies near the starting structure, and from the starting structure too where the guess goes far. A few collinear magnetic orders are tried wherever a moment survives, and the relaxation keeps the starting symmetry unless such an order lowers it. All this is at 0 K, for perfectly ordered crystals, without zero-point energy, spin–orbit coupling, a Hubbard U or long-range dispersion forces. VASP gives the energies, forces and stresses, and our own optimiser moves the atoms and the cell, with the stress corrected for the finite cutoff."}, "values": {"volume_Å3_per_atom": 15.92, "density_g_per_cm3": 19.99, "formation_energy_eV_per_atom": -0.72, "band_gap_eV": 0.0, "magnetic_order": "none"}, "structure": {"cell": {"a": 4.928, "b": 5.601, "c": 9.387, "beta": 100.61}, "sites": [["Ta", "2e", 0.1213, 0.25, 0.3775], ["Ta", "2e", 0.2876, 0.25, 0.8727], ["Pt", "2e", 0.7075, 0.25, 0.1281], ["Pt", "2e", 0.8924, 0.25, 0.6242], ["Pt", "4f", 0.2085, 0.0013, 0.1228], ["Pt", "4f", 0.38, -0.0013, 0.6257]], "relaxed_in": "PBE", "starting_structure": "a measured one from the Crystallography Open Database", "before_relaxation": {"space_group": "P2_1/m", "cell": {"a": 4.869, "b": 5.537, "c": 9.267, "beta": 100.59}, "sites": [["Ta", "2e", 0.125, 0.25, 0.375], ["Ta", "2e", 0.2917, 0.25, 0.875], ["Pt", "2e", 0.7083, 0.25, 0.125], ["Pt", "2e", 0.875, 0.25, 0.625], ["Pt", "4f", 0.2083, 0, 0.125], ["Pt", "4f", 0.375, 0, 0.625]]}}, "measured": ["Measured at an unlisted temperature: a = 4.869 Å, b = 5.537 Å, c = 9.267 Å and β = 100.59° (Transactions of the Metallurgical Society of AIME 233, 855, 1965; COD 1523695). The relaxed volume is 3.7% larger. In the measured cell, the relaxed fractional coordinates put every atom within 0.09 Å of its measured place."], "notes_on_the_results": {"notes": ["Relaxed TaPt₃: space group P2_1/m, 16 atoms in the primitive cell, 15.92 Å³ per atom, 19.99 g/cm³", "Neighbours: Ta1 has 12 Pt at 2.76 to 2.87 Å [anticuboctahedron]. Ta2 has 12 Pt at 2.75 to 2.86 Å [cuboctahedron]. Pt1 has 8 Pt (2 at 2.80, 2 at 2.82 and 4 at 2.84 Å) and 4 Ta (2 at 2.80, 1 at 2.81 and 1 at 2.86 Å) [cuboctahedron]. Pt2 has 4 Ta (1 at 2.75, 1 at 2.76 and 2 at 2.80 Å) and 8 Pt at 2.78 to 2.89 Å [anticuboctahedron]. Pt3 has 8 Pt at 2.79 to 2.88 Å and 4 Ta at 2.82 to 2.87 Å [cuboctahedron]. Pt4 has 8 Pt at 2.78 to 2.89 Å and 4 Ta (2 at 2.82 and 2 at 2.83 Å) [anticuboctahedron]. The shortest Ta–Ta distance is 3.95 Å.", "Formation energy: −0.720 eV per atom, from bcc Ta (space group Im-3m) and fcc Pt (space group Fm-3m).", "Magnetism: no moments. No lower state came from starting with parallel spins.", "Band gap (PBE): none, so it is a metal. The density of states at the Fermi level, averaged over about 0.1 eV, is 0.36 per eV per atom."]}, "run_times": {"this_calculation": ["The learned potential PET-MAD, first guess at the structure, which DFT may not use (16 atoms): 11 s on 4 vCPUs (AMD EPYC).", "VASP, PBE single point, 4 runs (16 atoms): from 67 s (108 k-points, light settings) to 2.7 min (192 k-points) on 32 vCPUs, summing to 7.4 min.", "The learned potential PET-OMat, finite-difference Hessian to precondition DFT's relaxation (16 atoms): 9 s on 4 vCPUs (Intel Xeon).", "VASP, PBE relaxation (16 atoms, 90 k-points, 3 steps): 3.8 min on 32 vCPUs (AMD EPYC).", "VASP, PBE single point with band energies (16 atoms, 192 k-points, bands at 168 k-points): 6.9 min on 32 vCPUs (Intel Xeon).", "Together these used 9.7 vCPU-hours."]}}